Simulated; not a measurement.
{"formula": "CoFe2O4", "space_group": "Imma", "property": "relaxed structure and ground state", "method": {"name": "LDA", "program": "dft", "in_general": "The crystal is relaxed with density functional theory in a plane-wave PAW code, using LDA, the local density approximation, with spin. DFT starts from a learned potential's guess (PET-MAD or PET-OMat) where that lies near the starting structure, and from the starting structure too where the guess goes far. A few collinear magnetic orders are tried wherever a moment survives, and the relaxation keeps the starting symmetry unless such an order lowers it. All this is at 0 K, for perfectly ordered crystals, without zero-point energy, spin–orbit coupling, a Hubbard U or long-range dispersion forces.", "caveats": ["The ground state's runs didn't search the filling of the open d or f shell, so a state of lower energy, perhaps with a gap, may have been missed.", "Its PAW files were made for PBE, and in tests two programs' LDA formation energies typically differed by 0.01 eV per atom, and by 0.02 in oxides.", "The real crystal is a cubic spinel that is mostly inverse, with Co and Fe mixed on the octahedral sites. This is an ordered model of the wholly inverse one, in Imma, whose a and b axes lie at 45° to the cube's."]}, "structure": {"cell": {"a": 5.559, "b": 5.644, "c": 8.003}, "sites": [["Co", "4a", 0, 0, 0], ["Fe", "4c", 0.25, 0.25, 0.25], ["Fe", "4e", 0, 0.25, 0.6221], ["O", "8h", 0, 0.0208, 0.2372], ["O", "8i", 0.2258, 0.25, 0.0142]], "relaxed_in": "LDA", "starting_structure": "a guess, made by putting its elements into the structure of NiFe2O4 from the Materials Project", "before_relaxation": {"space_group": "Imma", "cell": {"a": 5.936, "b": 5.939, "c": 8.341}, "sites": [["Co", "4a", 0, 0, 0], ["Fe", "4c", 0.25, 0.25, 0.25], ["Fe", "4e", 0, 0.25, 0.6225], ["O", "8h", 0, 0.0135, 0.2477], ["O", "8i", 0.2404, 0.25, 0.0084]]}}, "values": {"volume_Å3_per_atom": 8.97, "density_g_per_cm3": 6.21, "formation_energy_eV_per_atom": -1.352, "band_gap_eV": 0.0, "magnetic_order": "ferromagnetic", "net_spin_moment_μB_per_formula_unit": 5.0, "largest_atomic_spin_moment_μB": 2.93}, "notes_on_the_results": {"notes": ["Relaxed CoFe₂O₄: space group Imma, 14 atoms in the primitive cell, 8.97 Å³ per atom, 6.21 g/cm³", "Neighbours: Co has 6 O (4 at 1.89 and 2 at 1.90 Å) [CoO₆ octahedron, angles 83 to 97°]. Fe1 has 6 O (2 at 1.89 and 4 at 1.90 Å) [FeO₆ octahedron, angles 84 to 96°]. Fe2 has 4 O (2 at 1.87 and 2 at 1.90 Å) [FeO₄ tetrahedron]. O1 has 3 Fe at 1.90 Å and 1 Co at 1.90 Å. O2 has 2 Fe at 1.87 and 1.89 Å and 2 Co at 1.89 Å. The shortest Fe–Fe distance is 2.78 Å, Co–Fe 2.82 Å and Co–Co 2.82 Å.", "Formation energy: −1.352 eV per atom, from ferromagnetic hcp Co (space group P6_3/mmc), hcp Fe (space group P6_3/mmc; LDA puts this form 160 meV per atom lower than bcc Fe) and O₂ molecules.", "Magnetism: undecided, since the lowest states are too close to rank with confidence. One has a net moment of 0.7 μB per formula unit, and the results here are for another, which is ferromagnetic, with a net moment of 5.00 μB per formula unit (μ₀M = 0.928 T). The moments within atomic spheres, whose radii are about 0.4 of each atom's shortest bond and so grow with it, are Fe1 0.99, Fe2 2.93, O1 0.10, O2 0.10 μB.", "This is the lowest state found from 19 collinear starts. On the structure relaxed from parallel spins, rougher runs with fewer k-points give the states these energies in meV per Fe, by the share of pairs that are opposed: parallel, 0; none of Fe1–Fe1 at 2.78 Å, half of Fe1–Fe2 at 3.29 Å and half at 3.31 Å, +7.3; none of Fe1–Fe1 at 2.78 Å, all of Fe1–Fe2 at 3.29 Å and none at 3.31 Å, +12.4; all of Fe1–Fe1 at 2.78 Å, half of Fe1–Fe2 at 3.29 Å and half at 3.31 Å, +34. With each relaxed and with the full k-points, the best other state lies 3.7 meV per Fe higher. The list leaves out further states, from +15.3 up.", "Band gap (LDA): none, so it is a metal. The density of states at the Fermi level, averaged over about 0.1 eV, is 0.70 per eV per atom. Its spin polarisation is 100%, in favour of the minority spin. It is a half-metal: the majority spin has a gap of 0.84 eV, with the Fermi level 0.26 eV above the gap's lower edge."]}, "run_times": {"this_calculation": ["The learned potential PET-OMat, first guess at the structure, which DFT may not use (14 atoms): 10 s on 4 vCPUs (Intel Xeon).", "LDA single point, 2 runs (14 atoms, spin-polarised): 69 s (144 k-points, light settings) and 83 s (4×4×4 k-mesh) on 4 vCPUs (AMD EPYC).", "LDA single point (14 atoms, 144 k-points, spin-polarised, light settings): 60 s on 16 vCPUs (AMD EPYC).", "LDA relaxation, 6 runs: from 10 s (14 atoms, 300 k-points, 9 steps) to 9.6 min (56 atoms, 84 k-points, spin-polarised, 9 steps) on 16 vCPUs, summing to 11 min.", "LDA single point, 17 runs (light settings): from 5 s (14 atoms, 144 k-points) to 61 s (14 atoms, 5×5×5 k-mesh, spin-polarised) on 4 vCPUs, summing to 4.4 min.", "LDA single point, 9 runs (spin-polarised): from 14 s (28 atoms, 90 k-points, light settings) to 5.5 min (56 atoms, 256 k-points) on 16 vCPUs (AMD EPYC), summing to 9.8 min.", "LDA single point with band energies, 3 runs (14 atoms, 1,024 k-points, spin-polarised): from 11 s (bands at 30 k-points) to 26 s (bands at 254 k-points) on 16 vCPUs (AMD EPYC), summing to 51 s.", "Together these used 6.6 vCPU-hours."]}}